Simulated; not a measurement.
{"film": "Ni2Si", "face": "δ-Ni₂Si(100)", "precursor": "Ni(iPr-dad)2", "co_reactants": ["SiHCl3", "H2"], "abbreviations": {"iPr-dad": "1,4-diisopropyl-1,4-diazabutadiene, C8H16N2"}, "about": "A calculated cycle of thermal atomic layer deposition (ALD), in growth on one face of the film itself, so it says nothing of nucleation on another material. Its values are calculated, and use a measurement only where they say so. The precursor and the process may never have been tried, and volatility wasn't calculated. * marks an adsorbed species, (g) a gas and (s) a solid. Formulas show which atoms are joined, and no multiple bonds.", "caveat": "In rev-vdW-DF2's tests of this slab with Cl, CO and an adatom, a finer k-mesh than the energies' moved an energy of adsorption by up to 0.007 eV (0.5%), a wider cell (where the site was the same) by 0.009 eV (0.7%), and more held layers by 0.07 eV (5.0%), where the percentages are of those energies' mean size. The film is taken to be this form of the crystal, though it may grow in another, or be amorphous.", "series": ["Thermal ALD on δ-Ni₂Si(100) with SiHCl3 and then H2, in which the metal's precursor changes", "Thermal ALD on δ-Ni₂Si(100) from Ni(iPr-dad)2, in which the co-reactant changes", "Thermal ALD from Ni(iPr-dad)2 and SiHCl3 and then H2, in which the film or its face changes"], "conditions": "Ni(iPr-dad)2 at 10 Pa for 2 s, then SiHCl3 at 100 Pa for 10 s, then H2 at 100 Pa for 10 s, each followed by 5 s in vacuum.", "method": {"slab": "The slab was cut from the crystal at rev-vdW-DF2's lattice (a = 5.016, b = 3.715, c = 7.040 Å), and is 6.9 Å thick, with its lowest 44% of atoms held and Ni outermost. In rev-vdW-DF2 it had the lowest surface energy, by only 1 to 3%, of 57 endings of 9 low-index faces that aren't polar, each in its smallest cell, at chemical potentials midway between those of the film's equilibria with its two neighbouring solids.", "dft": "Plane-wave PAW DFT in our DFT code. Each adsorbed fragment and each step was calculated alone on a slab about 11 to 14 Å wide. Learned potentials proposed poses and paths, and rev-vdW-DF2 gave the structures and the adsorbates' harmonic vibrations. r²SCAN+rVV10, optB88-vdW and RPBE are single points on those. optB88-vdW is close kin to rev-vdW-DF2, so their agreement shows little. RPBE has no dispersion, and can leave a molecule unbound on those structures, which acts as a false barrier to its landing, so its kinetics means little for bulky precursors.", "network": "The steps were listed by rule: the loss of each ligand, the scissions of small fragments, chosen transfers of H and of ligands, and the ways to volatile products. A step outside that list may be faster. A metal complex or silane that any of our cycles doses is taken only in the pose in which it lands, even where a step makes it on the face. Some have a form that is lower by 0.2 to about 2 eV, so such a step can be far too slow. A larger ligand breaks down only by the one or two routes that a rough search with the learned potential PET-MAD found easiest, and takes H in one order. That choice matters: for one Ru precursor, adding other cycles' carbon fragments cut the growth 7 to 600 times, and the precursor's own deposition thousands of times.", "rates": "Harmonic transition-state theory, on the adsorbates' own modes less a saddle's lowest, with those under 50 cm⁻¹ raised to that, and ideal gases with their full entropy. There's no tunnelling, and equivalent paths count once. Diffusion and a molecule's landing in its adsorbed state are assumed to have no barrier. An atom joins or leaves a solid, with no barrier, as a bare adatom. On a flat face a lone one usually lies well above the solid, so the last ligand may leave more easily at a real step or island. A metal atom can also do so with one of the face's O, as at a kink, and in a further run with one halogen. Either can give etching, which may or may not be real. Where DFT's layers of a compound film's own elements, or of Al or Zn, gather into islands, atoms also pass straight between those and the solids, which can speed etching as well as growth, though a step's values are a lone adatom's. Other atoms first have to leave theirs.", "simulation": "Our own mean-field rate equations, with 15 sites a nm² and nothing fitted to measurements, ran from the clean face for up to 100 cycles. Residues can go on building up for thousands, so even a growth that isn't marked as still changing may later fall, or stop. By-products never return, one with a metal, Si or B but no C or H leaves no faster than its vapour pressure in that functional allows (where it isn't also a reactant, and the calculated solids and 100 Pa of O2 can make it up; RPBE's is often many powers of ten above the others', and can give false etching), and the face keeps its structure. In a cycle, residues stay on top and block the face, and a solid that their chemical potentials favour is only noted. The precursor was also run by itself, on the steps that all its cycles on this face share, and once more with its metal's carbides, nitrides, oxides and phosphides free to grow and one atomic layer of the film within reach. Any carbon of its own can also become graphite, with no barrier, in a third such run, and in no other. In those three its own O, and its N except on a nitride, are crowded as its other fragments are. No other solid has a surface of its own, so the model can miss the growth of an oxide that ends a real window. The cycles ended sooner only where they repeated exactly, or were very slow to integrate. Any others are marked as still changing if their deposit varied by over 5% plus 0.005 atoms a nm² in the last 30, unless they swing. A swing's mean can depend on the time steps. The metal and each calculated compound of the film's two elements can grow, with no barrier to nucleation or to mixing, though a bare metal atom reaches a compound only through its pure solid, and one atomic layer of the earlier film can react in each cycle, or in the whole of a reactant's run by itself. Many windows rest on that depth. Si or B that nothing takes up stays adsorbed, so its dose limits itself by assumption. Bare foreign adatoms that are under 1e-20 a site name no solid, unless the face also holds islands of them, or bare carbon chains.", "crowding": "A fragment's binding weakens as in DFT's layers of it, or of one with the same two or more atoms other than H, and steeply beyond the densest, which a small cell can make too sharp for a large ligand. Any other, and NH3, is raised by the layer's spreading pressure times its van der Waals footprint, and if it's volatile by at most its binding. Any attraction in DFT's layers is left out, unless single atoms gather into islands. A gas with a calculated vapour pressure counts as volatile above 1e-4 Pa, a sharp switch that can itself start or stop the growth. Only this cycle's own layers lend their curves, so another cycle on this face may crowd the same fragment differently. A molecule that may lie on top of the layer takes almost no room, so one that evaporates slowly can pile up past a layer. A metal complex's saddle is raised as its reactants are, and any other by the mean of its two sides. There are no hydrogen bonds between unlike species, so NH3 and H2O are hindered too much. In 5678 of our rev-vdW-DF2 calculations of a fragment or a saddle in a layer of another, made after this rule was chosen, the mean rise was 0.52 eV, and 0.80 eV by this rule, whose mean error was 0.50 eV (77% of the rises' mean size). 40% of those layers were of O, CO, Cl or F, and 75% on pure metals. A full layer can jam, since a step's products need their whole size in it, which can give a false lack of growth. Growth can be very sensitive to those sizes: making one residue 7% smaller cut one cycle's a hundredfold, and giving fragments that differ only in H their own sizes, in place of one, moved some onsets by over 200 K, in several functionals alike. The model also assumes that H crowds only H, that bare metal atoms crowd only each other, that a co-reactant's own O, N, halogen, Si, B, Al or Zn species crowd only each other (but for O beside a halide or oxide precursor), and that all the rest crowd each other. In DFT's layers those groups do crowd each other. The assumption stands in for a real layer's defects and for reactions on top of it, so the groups' amounts can add up to more than a real face holds. One further run has a single group. Where a layer was calculated in two cells, and its lone fragment binds more strongly in the wider one than in the narrower, that gain is left out, as is any smaller repulsion."}, "checks_against_measurements": ["This model missed our pass mark against published processes (70% of each outcome right, and temperatures within 50 K, better than guessing their median and 75% in order). So did an earlier version, whose cases guided its changes. It ran at its own doses, on flat faces, and is fitted to no case, but wasn't built blind to any. Growth counted, self-limited or not, at any temperature that the paper tried, unless one foreign solid stayed favoured. The figures are rev-vdW-DF2's. Its new cases are too few for a pass. Of 6 processes that grew the metal, it grew it in 3, but all of those are just old cases with one more dose. In 6 that grew an oxide or a nitride, it grew no metal, but nothing else either. For 7 precursors, its temperatures of decomposition were a mean 219 K from the published ones (42% of the absolute temperature; +162 K with its sign), or 120 K (23%; +40 K) if their carbon can become graphite, against 85 K for guessing their median. Many of the published ones are only upper bounds, and one is disputed. On the old cases, which are no test of the changes, it grew the metal in 19 of the 24 that did (RPBE in 4, and rev-vdW-DF2 in 2 if every adsorbate crowds every other), and wrongly in 3 of the 11 that didn't. It was off by 78 K (16%; +58 K) in 18 lowest reported temperatures of growth, against 47 K for guessing, and by 267 K (50%; +255 K) in 8 of decomposition, or 126 K (24%; +37 K) with graphite, against 86 K. Temperatures outside 50 to 650 °C count as those ends, and without graphite 9 of the 15 precursors didn't decompose below 650 °C. Most of the processes that grew the metal burn the ligands of Ru, Rh or Ir, and none confirms the model's growth from a chloride, or of a silicide or an aluminide.", "Against the tabulated enthalpies of 26 whole reactions of 12 precursors (halides, carbonyls and RuO₄), for each molecule of precursor, the mean absolute error was 1.57 eV (47% of the mean size) in rev-vdW-DF2, 1.59 (47%) in r²SCAN+rVV10, 1.94 (57%) in optB88-vdW and 1.76 (52%) in RPBE. Every one was too far uphill in every method, so the methods' spread doesn't show this error. VASP repeated three of them in all but RPBE, and was a further 0.05 to 0.36 eV uphill (2% to 13% of the error). In rev-vdW-DF2, 93 differences between them of over 0.3 eV (5.1 on average) were 15% off, and 95% had the right sign. So rev-vdW-DF2 missed our pass mark (0.5 eV and 15%). For 3 that burn two precursors' ligands, the mean absolute error was 5.53 eV (8.9% of the mean size) in rev-vdW-DF2, 4.46 (7.1%) in r²SCAN+rVV10, 5.67 (9.1%) in optB88-vdW and 4.88 (7.8%) in RPBE. So rev-vdW-DF2 missed our pass mark (the same).", "Against 15 barriers of small molecules on Ru, Rh, Ir and NiAl, derived from measurements (three are those of functionals that match molecular beams, one of them RPBE), the mean absolute error was 0.41 eV (46% of the mean size) in rev-vdW-DF2, 0.50 (55%) in r²SCAN+rVV10, 0.35 (39%) in optB88-vdW and 0.16 (18%) in RPBE. On average rev-vdW-DF2 put the 7 from the gas 0.56 eV (77%) too low, the 5 splittings on the surface 0.29 eV (31%) too low and the 3 recombinations 0.28 eV (22%) too high. In rev-vdW-DF2, 29 differences between them of over 0.2 eV (0.87 on average) were 58% off, and 86% had the right sign. So rev-vdW-DF2 missed our pass mark (0.2 eV and 25%, with differences under 50% off and 85% right in sign). RPBE met it. Trends between faces are barely tested. No measured case had a halogen, a precursor or a large ligand, or was on Mo or a silicide.", "Against 9 binding energies of H, O and small molecules on Ru, Rh and Ir, derived from measurements, the mean absolute error was 0.33 eV (29% of the mean size) in rev-vdW-DF2, 0.49 (43%) in r²SCAN+rVV10, 0.33 (29%) in optB88-vdW and 0.29 (25%) in RPBE. In rev-vdW-DF2, all of them were too strong. RPBE's error is mostly that of NH₃ and two alkanes, which it binds too weakly or not at all. In rev-vdW-DF2, 7 differences between them of over 0.2 eV (0.61 on average) were 25% off, and 100% had the right sign. So rev-vdW-DF2 missed our pass mark (0.2 eV and 25%, with differences under 50% off and 85% right in sign). Trends between faces are barely tested. No measured case had a halogen, a precursor or a large ligand, or was on Mo or a compound."], "this_network": {"fragments": 86, "steps": {"with a saddle": 119, "dropped, since a fragment of theirs falls apart by itself": 1, "left out for want of a value": 1}, "layers": 18, "left_out": ["Ni(CH3CH(CH2)NCHCHNCH(CH3)CH3)* → Ni* + CH3CH(CH2)NCHCHNCH(CH3)CH3*"]}, "how_steps_are_given": "Each functional's list is the reaction energy and the barrier (electronic, in eV), and log10 of the rate constant per second at 200, 300 and 400 °C. All are for the bare face, and count from reactants that lie apart, so crowding changes them. A rate is the constant times each reactant's coverage, and a landing's is for one site at its dose's pressure. The bonds and the prefactor are rev-vdW-DF2's, and the prefactor goes with the electronic barrier at 300 °C. The lists of fastest steps rank only scissions, chosen transfers and desorption, and not additions or most other reverse steps, which may be faster.", "cycle": {"simulation": "rev-vdW-DF2's at 325 °C", "outcome": "self-limited growth", "its last cycle's balance for each Ni atom, to two figures, without traces but with side reactions, which an endless supply of gas can make huge": "Ni(iPr-dad)2(g) + 440 SiHCl3(g) → 0.49 Ni2Si(s) + 0.47 iPr-dad(g) + 210 SiCl4(g) + 1.3 CH3CHCH2(g) + 0.058 SiH2Cl2(g) + 1.2 CH2CCH2(g) + 230 SiCl2(g) + 0.51 C2H4(g) + 0.34 C2H2(g) + 3.1 HCN(g) + 210 H2(g) + 30 HCl(g)", "route": "One closed route along that cycle's net flows, for one unit of Ni2Si. Others run beside it, so its net reaction needn't be the balance. On balance this route takes up no H2.", "net": {"reaction": "2 Ni(iPr-dad)2(g) + 3/2 SiHCl3(g) → Ni2Si(s) + 2 iPr-dad(g) + 1/2 SiCl4(g) + 2 CH3CHCH2(g) + 2 CH2CCH2(g) + 4 HCN(g) + 7/2 H2(g) + 5/2 HCl(g)", "electronic energy, and free energy at 200, 300 and 400 °C with each gas at 1 bar, in eV": {"rev-vdW-DF2": [13.23, 1.51, -0.59, -2.68], "r²SCAN+rVV10": [14.48, 2.76, 0.66, -1.43], "optB88-vdW": [13.36, 1.64, -0.46, -2.55], "RPBE": [9.04, -2.68, -4.77, -6.87]}, "agreement": "The functionals disagree on the sign at 300 °C, where they differ by up to 5.43 eV, or 335% of its mean size.", "by_other_methods": {"about": "Enthalpy at 298 K, partly from measurement. The gases and the solid's free atoms are in each method, in Gaussians, with rev-vdW-DF2's vibrations. The atoms condense by their elements' measured enthalpies of sublimation (CRC Handbook, 2000), and a compound forms from its elements in rev-vdW-DF2. It has no spin–orbit coupling, whose lowering of a heavy atom would put deposition further downhill. No rate or simulation uses it. Against the tabulated enthalpies of 12 reductions of gaseous halides and oxides by H₂, the mean absolute error was 0.46 eV (20% of the mean size) in ωB97M-V, 0.55 (23%) in ωB97M(2) and 0.35 (15%) in CCSD(T). So ωB97M-V missed our pass mark (0.5 eV and 15%). On the 26 reactions by which the slabs' methods were checked, the mean absolute error was 0.72 eV (21% of the mean size) in ωB97M-V, 0.85 (25%) in ωB97M(2) and 0.32 (9.4%) in CCSD(T). On the 3 that burn ligands, the mean absolute error was 1.68 eV (2.7% of the mean size) in ωB97M-V, 1.68 (2.7%) in ωB97M(2) and 0.32 (2.1%) in CCSD(T) (on the 1 that gave a value). No scored case had Rh or Ir. The double hybrid ωB97M(2) can break down on Ni and Co complexes: it gives 4.0 eV for Ni(CO)4 → Ni + 4 CO, over twice CCSD(T)'s 1.9. No scored case had Co.", "enthalpy_at_25_°C_eV": {"ωB97M-V": 10.19, "ωB97M(2)": 10.91}}}, "doses": [{"dose": "Ni(iPr-dad)2", "sum": "2 Ni(iPr-dad)2(g) + Si* → Ni2Si(s) + 2 iPr-dad(g) + 2 CH3CHCH2(g) + 2 CH2CCH2(g) + 4 HCN(g) + 4 H2(g)", "steps": [{"step": "Ni(iPr-dad)2(g) → Ni(iPr-dad)2*", "times": "2", "rev-vdW-DF2": [-2.17, 0.0, 3.6, 3.6, 3.6], "r²SCAN+rVV10": [-2.9, 0.0, 3.6, 3.6, 3.6], "optB88-vdW": [-2.31, 0.0, 3.6, 3.6, 3.6], "RPBE": [0.31, 0.31, -6.8, -6.2, -5.7]}, {"step": "Ni(iPr-dad)2* → Ni(CH3CH(CH2)NCHCHNCH(CH3)CH3)(iPr-dad)* + H*", "times": "2", "rev-vdW-DF2": [-0.94, 0.95, 3.3, 4.9, 6.1], "r²SCAN+rVV10": [-0.75, 1.05, 2.3, 4.1, 5.4], "optB88-vdW": [-0.8, 1.01, 2.7, 4.4, 5.7], "RPBE": [-0.04, 0.89, 4.0, 5.5, 6.6], "bonds_at_the_saddle": "C–H 1.73 Å", "log10_prefactor": 13.3}, {"step": "Ni(CH3CH(CH2)NCHCHNCH(CH3)CH3)(iPr-dad)* → Ni(iPr-dad)* + CH3CH(CH2)NCHCHNCH(CH3)CH3*", "times": "2", "rev-vdW-DF2": [-0.7, 0.34, 10.0, 10.7, 11.2], "r²SCAN+rVV10": [-0.8, 0.44, 9.0, 9.8, 10.4], "optB88-vdW": [-0.5, 0.32, 10.3, 10.9, 11.4], "RPBE": [-0.93, 0.1, 12.6, 12.8, 13.0], "bonds_at_the_saddle": "Ni–N 3.01 Å", "log10_prefactor": 13.7}, {"step": "Ni(iPr-dad)* → Ni* + iPr-dad*", "times": "2", "rev-vdW-DF2": [0.12, 0.51, 7.6, 8.6, 9.3], "r²SCAN+rVV10": [0.15, 0.66, 6.0, 7.3, 8.2], "optB88-vdW": [0.07, 0.36, 9.1, 9.8, 10.3], "RPBE": [0.19, 0.19, 10.8, 11.2, 11.5], "bonds_at_the_saddle": "Ni–C 2.92 Å", "log10_prefactor": 13.0}, {"step": "CH3CH(CH2)NCHCHNCH(CH3)CH3* → CH3CH(CH3)NCHCHNC(CH2)CH3* + H*", "times": "2", "rev-vdW-DF2": [-0.37, 0.68, 6.7, 7.7, 8.4], "r²SCAN+rVV10": [-0.46, 0.56, 7.9, 8.7, 9.3], "optB88-vdW": [-0.23, 0.88, 4.6, 6.0, 6.9], "RPBE": [0.0, 1.08, 2.4, 4.1, 5.4], "bonds_at_the_saddle": "C–H 1.59 Å", "log10_prefactor": 13.7}, {"step": "iPr-dad* → iPr-dad(g)", "times": "2", "rev-vdW-DF2": [2.68, 2.68, -7.9, -3.1, 0.3], "r²SCAN+rVV10": [3.12, 3.12, -12.6, -7.0, -3.0], "optB88-vdW": [2.63, 2.63, -7.4, -2.7, 0.6], "RPBE": [0.35, 0.35, 13.0, 13.1, 13.1], "log10_prefactor": 20.4}, {"step": "CH3CH(CH3)NCHCHNC(CH2)CH3* → CH3CH(CH3)NCHCNC(CH2)CH3* + H*", "times": "2", "rev-vdW-DF2": [0.28, 0.87, 6.7, 8.1, 9.1], "r²SCAN+rVV10": [0.37, 0.99, 5.3, 7.0, 8.2], "optB88-vdW": [0.2, 0.81, 7.2, 8.6, 9.5], "RPBE": [-0.32, 0.27, 13.0, 13.1, 13.1], "bonds_at_the_saddle": "C–H 1.50 Å", "log10_prefactor": 15.7}, {"step": "CH3CH(CH3)NCHCNC(CH2)CH3* → CH3CH(CH2)NCHCNC(CH2)CH3* + H*", "times": "2", "rev-vdW-DF2": [0.44, 0.84, 4.1, 5.4, 6.4], "r²SCAN+rVV10": [0.38, 0.79, 4.7, 5.9, 6.7], "optB88-vdW": [0.63, 1.06, 1.7, 3.4, 4.7], "RPBE": [1.05, 1.42, -2.1, 0.3, 2.0], "bonds_at_the_saddle": "C–H 1.64 Å", "log10_prefactor": 12.8}, {"step": "CH3CH(CH2)NCHCNC(CH2)CH3* → CH3C(CH2)NCCHN* + CH3CHCH2*", "times": "2", "rev-vdW-DF2": [-0.38, 1.19, 2.1, 4.3, 5.8], "r²SCAN+rVV10": [-0.41, 1.2, 2.1, 4.2, 5.8], "optB88-vdW": [-0.46, 1.1, 3.1, 5.1, 6.5], "RPBE": [-0.77, 1.05, 3.6, 5.5, 6.9], "bonds_at_the_saddle": "N–C 2.20 Å", "log10_prefactor": 14.8}, {"step": "CH3C(CH2)NCCHN* → CH2C(CH2)NCCHN* + H*", "times": "2", "rev-vdW-DF2": [0.24, 0.72, 6.0, 7.2, 8.0], "r²SCAN+rVV10": [0.22, 0.69, 6.4, 7.5, 8.2], "optB88-vdW": [0.3, 0.81, 5.1, 6.4, 7.3], "RPBE": [0.36, 0.86, 4.6, 6.0, 6.9], "bonds_at_the_saddle": "C–H 1.61 Å", "log10_prefactor": 13.5}, {"step": "CH2C(CH2)NCCHN* → CH2C(CH2)NC* + HCN*", "times": "2", "rev-vdW-DF2": [0.23, 1.15, 2.3, 4.4, 5.8], "r²SCAN+rVV10": [0.15, 1.18, 2.0, 4.1, 5.6], "optB88-vdW": [0.29, 1.23, 1.5, 3.7, 5.3], "RPBE": [0.19, 1.16, 2.2, 4.3, 5.8], "bonds_at_the_saddle": "C–C 1.93 Å", "log10_prefactor": 14.5}, {"step": "CH2C(CH2)NC* → CH2CCH2* + CN*", "times": "2", "rev-vdW-DF2": [0.07, 1.39, -0.2, 2.3, 4.0], "r²SCAN+rVV10": [-0.02, 1.46, -1.0, 1.6, 3.5], "optB88-vdW": [0.11, 1.32, 0.5, 2.9, 4.5], "RPBE": [0.05, 1.3, 0.7, 3.1, 4.7], "bonds_at_the_saddle": "N–C 2.20 Å", "log10_prefactor": 14.5}, {"step": "CH3CHCH2* → CH3CHCH2(g)", "times": "2", "rev-vdW-DF2": [1.38, 1.38, 3.0, 5.4, 7.0], "r²SCAN+rVV10": [1.55, 1.55, 1.2, 3.9, 5.8], "optB88-vdW": [1.37, 1.37, 3.1, 5.5, 7.1], "RPBE": [0.62, 0.62, 11.1, 12.1, 12.7], "log10_prefactor": 17.5}, {"step": "CH2CCH2* → CH2CCH2(g)", "times": "2", "rev-vdW-DF2": [1.75, 1.75, -0.7, 2.4, 4.6], "r²SCAN+rVV10": [1.97, 1.97, -3.0, 0.5, 2.9], "optB88-vdW": [1.63, 1.63, 0.6, 3.5, 5.5], "RPBE": [0.88, 0.88, 8.6, 10.1, 11.1], "log10_prefactor": 17.8}, {"step": "CN* + H* → HCN*", "times": "2", "rev-vdW-DF2": [0.21, 0.71, 5.7, 7.1, 8.0], "r²SCAN+rVV10": [0.29, 0.7, 5.9, 7.2, 8.1], "optB88-vdW": [0.2, 0.74, 5.4, 6.8, 7.8], "RPBE": [0.25, 0.76, 5.3, 6.7, 7.7], "bonds_at_the_saddle": "C–H 1.58 Å", "log10_prefactor": 13.3}, {"step": "HCN* → HCN(g)", "times": "4", "rev-vdW-DF2": [1.32, 1.32, 2.8, 5.1, 6.8], "r²SCAN+rVV10": [1.52, 1.52, 0.7, 3.4, 5.3], "optB88-vdW": [1.23, 1.23, 3.7, 5.9, 7.4], "RPBE": [0.69, 0.69, 9.5, 10.6, 11.5], "log10_prefactor": 16.7}, {"step": "2 H* → H2*", "times": "4", "rev-vdW-DF2": [-0.04, 0.4, 9.3, 10.1, 10.7], "r²SCAN+rVV10": [-0.05, 0.37, 9.7, 10.4, 10.9], "optB88-vdW": [-0.09, 0.4, 9.4, 10.2, 10.7], "RPBE": [-0.01, 0.47, 8.7, 9.6, 10.2], "bonds_at_the_saddle": "H–H 1.59 Å", "log10_prefactor": 13.7}, {"step": "H2* → H2(g)", "times": "4", "rev-vdW-DF2": [0.58, 0.58, 9.0, 9.9, 10.6], "r²SCAN+rVV10": [0.73, 0.73, 7.4, 8.6, 9.5], "optB88-vdW": [0.52, 0.52, 9.7, 10.5, 11.1], "RPBE": [0.37, 0.37, 11.2, 11.7, 12.1], "log10_prefactor": 15.0}, {"step": "Ni* → Ni(s)", "times": "2", "reaction_energy_eV": {"rev-vdW-DF2": -0.06, "r²SCAN+rVV10": -0.2, "optB88-vdW": -0.02, "RPBE": 0.08}}, {"step": "Ni(s) + Si* → NiSi(s)", "times": "2", "reaction_energy_eV": {"rev-vdW-DF2": -0.54, "r²SCAN+rVV10": -0.59, "optB88-vdW": -0.5, "RPBE": -0.42}}, {"step": "2 NiSi(s) → Ni2Si(s) + Si*", "reaction_energy_eV": {"rev-vdW-DF2": -0.07, "r²SCAN+rVV10": -0.05, "optB88-vdW": -0.05, "RPBE": -0.2}}]}, {"dose": "SiHCl3", "sum": "3/2 SiHCl3(g) → 1/2 SiCl4(g) + 3/2 HCl(g) + SiCl*", "steps": [{"step": "SiHCl3(g) → SiHCl3*", "times": "3/2", "rev-vdW-DF2": [-1.57, 0.0, 4.8, 4.8, 4.8], "r²SCAN+rVV10": [-1.81, 0.0, 4.8, 4.8, 4.8], "optB88-vdW": [-1.52, 0.0, 4.8, 4.8, 4.8], "RPBE": [-0.62, 0.0, 4.8, 4.8, 4.8]}, {"step": "SiHCl3* → SiCl3* + H*, with no saddle by assumption", "times": "3/2", "note": "Many starts of SiHCl3* fell apart as they relaxed on the learned potential PET-MAD, so the simulation lets it split and rejoin with no saddle, beside any path that has one. DFT didn't test that.", "reaction_energy_eV": {"rev-vdW-DF2": -0.25, "r²SCAN+rVV10": -0.22, "optB88-vdW": -0.24, "RPBE": -0.23}}, {"step": "SiCl3* → SiCl2* + Cl*", "rev-vdW-DF2": [-0.22, 0.22, 10.3, 10.7, 10.9], "r²SCAN+rVV10": [-0.31, 0.11, 11.4, 11.6, 11.7], "optB88-vdW": [-0.08, 0.37, 8.7, 9.3, 9.8], "RPBE": [-0.03, 0.39, 8.4, 9.1, 9.6], "bonds_at_the_saddle": "Si–Cl 2.92 Å", "log10_prefactor": 12.6}, {"step": "SiCl2* → SiCl* + Cl*", "rev-vdW-DF2": [-0.13, 0.1, 11.6, 11.8, 11.9], "r²SCAN+rVV10": [-0.01, 0.17, 10.9, 11.2, 11.4], "optB88-vdW": [-0.16, 0.09, 11.8, 11.9, 12.0], "RPBE": [-0.35, 0.09, 11.7, 11.9, 12.0], "bonds_at_the_saddle": "Si–Cl 2.75 Å", "log10_prefactor": 12.7}, {"step": "SiCl3* + Cl* → SiCl4*", "times": "1/2", "rev-vdW-DF2": [1.15, 1.55, -4.1, -1.2, 0.8], "r²SCAN+rVV10": [1.18, 1.62, -4.9, -1.9, 0.2], "optB88-vdW": [1.1, 1.54, -4.0, -1.1, 0.9], "RPBE": [1.02, 1.52, -3.9, -1.0, 1.0], "bonds_at_the_saddle": "Si–Cl 2.08 Å", "log10_prefactor": 12.4}, {"step": "SiCl4* → SiCl4(g)", "times": "1/2", "rev-vdW-DF2": [0.95, 0.95, 6.8, 8.4, 9.4], "r²SCAN+rVV10": [1.14, 1.14, 4.7, 6.6, 8.0], "optB88-vdW": [0.99, 0.99, 6.4, 8.0, 9.1], "RPBE": [-0.09, 0.0, 13.0, 13.1, 13.1], "log10_prefactor": 16.7}, {"step": "Cl* + H* → HCl*", "times": "3/2", "rev-vdW-DF2": [1.07, 1.12, 2.1, 4.2, 5.7], "r²SCAN+rVV10": [1.16, 1.21, 1.1, 3.4, 5.0], "optB88-vdW": [1.04, 1.11, 2.3, 4.4, 5.9], "RPBE": [0.94, 1.0, 3.4, 5.3, 6.7], "bonds_at_the_saddle": "Cl–H 1.34 Å", "log10_prefactor": 14.1}, {"step": "HCl* → HCl(g)", "times": "3/2", "rev-vdW-DF2": [0.49, 0.49, 9.5, 10.2, 10.7], "r²SCAN+rVV10": [0.6, 0.6, 8.3, 9.2, 9.9], "optB88-vdW": [0.49, 0.49, 9.5, 10.2, 10.7], "RPBE": [0.12, 0.12, 13.0, 13.1, 13.1], "log10_prefactor": 14.5}]}, {"dose": "H2", "sum": "1/2 H2(g) + SiCl* → HCl(g) + Si*", "steps": [{"step": "H2(g) → H2*", "times": "1/2", "rev-vdW-DF2": [-0.58, 0.0, 5.8, 5.7, 5.7], "r²SCAN+rVV10": [-0.73, 0.0, 5.8, 5.7, 5.7], "optB88-vdW": [-0.52, 0.0, 5.8, 5.7, 5.7], "RPBE": [-0.37, 0.0, 5.8, 5.7, 5.7]}, {"step": "SiCl* → Cl* + Si*", "rev-vdW-DF2": [-0.21, 0.32, 8.9, 9.5, 9.9], "r²SCAN+rVV10": [-0.26, 0.32, 9.0, 9.6, 10.0], "optB88-vdW": [-0.17, 0.35, 8.6, 9.2, 9.7], "RPBE": [0.03, 0.52, 6.8, 7.8, 8.4], "bonds_at_the_saddle": "Si–Cl 2.28 Å", "log10_prefactor": 12.3}, {"step": "H2* → 2 H*", "times": "1/2", "rev-vdW-DF2": [0.04, 0.44, 9.3, 10.0, 10.5], "r²SCAN+rVV10": [0.05, 0.41, 9.6, 10.2, 10.7], "optB88-vdW": [0.09, 0.48, 8.9, 9.6, 10.2], "RPBE": [0.01, 0.48, 8.9, 9.7, 10.2], "bonds_at_the_saddle": "H–H 1.59 Å", "log10_prefactor": 13.9}, {"step": "Cl* + H* → HCl*", "values": "as above"}, {"step": "HCl* → HCl(g)", "values": "as above"}]}]}, "competing_reactions": {"fastest_steps_of_each_reactant_and_ligand": {"Ni(iPr-dad)2*": [{"step": "Ni(iPr-dad)2* → Ni(CH3CH(CH2)NCHCHNCH(CH3)CH3)(iPr-dad)* + H*", "values": "as above"}, {"step": "Ni(iPr-dad)2* → Ni(iPr-dad)* + iPr-dad*", "rev-vdW-DF2": [-2.4, 1.0, 1.7, 3.7, 5.0], "r²SCAN+rVV10": [-2.36, 1.15, 0.1, 2.4, 3.9], "optB88-vdW": [-2.04, 0.97, 2.0, 3.9, 5.2], "RPBE": [-1.59, 1.26, -1.1, 1.3, 3.0], "bonds_at_the_saddle": "Ni–N 2.58 Å", "log10_prefactor": 12.4}, {"step": "Ni(iPr-dad)2* → Ni(iPr-dad)2(g)", "rev-vdW-DF2": [2.17, 2.17, -3.0, 1.0, 3.8], "r²SCAN+rVV10": [2.9, 2.9, -10.8, -5.4, -1.7], "optB88-vdW": [2.31, 2.31, -4.5, -0.2, 2.7], "RPBE": [-0.31, 0.0, 13.0, 13.1, 13.1], "log10_prefactor": 20.1}], "SiHCl3*": [{"step": "SiHCl3* → SiCl3* + H*", "rev-vdW-DF2": [-0.25, 0.04, 12.9, 13.0, 13.0], "r²SCAN+rVV10": [-0.22, 0.06, 12.7, 12.8, 12.9], "optB88-vdW": [-0.24, 0.03, 13.0, 13.0, 13.0], "RPBE": [-0.23, 0.06, 12.6, 12.7, 12.8], "bonds_at_the_saddle": "Si–H 2.23 Å", "log10_prefactor": 13.3}, {"step": "SiHCl3* → SiHCl2* + Cl*", "rev-vdW-DF2": [-0.68, 0.26, 9.6, 10.1, 10.4], "r²SCAN+rVV10": [-0.83, 0.28, 9.4, 9.9, 10.3], "optB88-vdW": [-0.53, 0.28, 9.4, 9.9, 10.3], "RPBE": [-0.44, 0.3, 9.2, 9.7, 10.1], "bonds_at_the_saddle": "Si–Cl 2.37 Å", "log10_prefactor": 12.4}, {"step": "SiHCl3* → SiHCl3(g)", "rev-vdW-DF2": [1.57, 1.57, 0.3, 3.1, 5.0], "r²SCAN+rVV10": [1.81, 1.81, -2.3, 1.0, 3.2], "optB88-vdW": [1.52, 1.52, 0.9, 3.6, 5.4], "RPBE": [0.62, 0.62, 10.4, 11.4, 12.1], "log10_prefactor": 16.9}], "H2*": [{"step": "H2* → 2 H*", "values": "as above"}, {"step": "H2* → H2(g)", "values": "as above"}], "iPr-dad*": [{"step": "iPr-dad* → CH3CH(CH2)NCHCHNCH(CH3)CH3* + H*", "rev-vdW-DF2": [0.76, 1.18, 0.9, 2.9, 4.3], "r²SCAN+rVV10": [0.81, 1.36, -1.0, 1.3, 2.9], "optB88-vdW": [0.74, 1.15, 1.2, 3.1, 4.5], "RPBE": [0.62, 1.18, 0.9, 2.9, 4.3], "bonds_at_the_saddle": "C–H 1.66 Å", "log10_prefactor": 13.2}, {"step": "iPr-dad* → iPr-dad(g)", "values": "as above"}]}, "the_precursor_alone": {"about": "One dose and purge of the precursor on the clean face at 400 °C, in rev-vdW-DF2's simulation.", "gases_given_off_less_taken_up_per_nm2": {"H2(g)": 11, "HCN(g)": 5.1, "Ni(iPr-dad)2(g)": -1.7, "CH3CHCH2(g)": 1.4, "CH2CCH2(g)": 1.3, "iPr-dad(g)": 0.88, "C2H2(g)": 0.14}, "left_on_each_nm2": {"C2*": 3.5, "Ni*": 0.1}, "one_of_its_routes": "12/7 Ni2Si(s) + Ni(iPr-dad)2(g) → 1/7 Ni31Si12(s) + 2 iPr-dad(g)", "steps": [{"step": "Ni(iPr-dad)2(g) → Ni(iPr-dad)2*", "values": "as above"}, {"step": "Ni(iPr-dad)2* → Ni(iPr-dad)* + iPr-dad*", "values": "as above"}, {"step": "Ni(iPr-dad)* → Ni* + iPr-dad*", "values": "as above"}, {"step": "iPr-dad* → iPr-dad(g)", "times": "2", "values": "as above"}, {"step": "Ni* → Ni(s)", "values": "as above"}, {"step": "31/7 Ni2Si(s) → 2/7 Ni31Si12(s) + Si*", "times": "0.3871", "reaction_energy_eV": {"rev-vdW-DF2": 0.79, "r²SCAN+rVV10": 0.94, "optB88-vdW": 0.69, "RPBE": 0.68}}, {"step": "Ni(s) + Si* → NiSi(s)", "values": "as above"}, {"step": "31/19 NiSi(s) → 1/19 Ni31Si12(s) + Si*", "times": "0.6129", "reaction_energy_eV": {"rev-vdW-DF2": 0.09, "r²SCAN+rVV10": 0.13, "optB88-vdW": 0.09, "RPBE": -0.04}}]}, "by_thermodynamics": {"about": "Each reactant's most favourable overall reaction by itself or with the film, whatever its rate, among the calculated solids and this network's gases, by rev-vdW-DF2's free energy at 300 °C.", "Ni(iPr-dad)2": {"reaction": "15 Ni2Si(s) + Ni(iPr-dad)2(g) → Ni31Si12(s) + Si3N4(s) + 8 C(s) + 8 CH4(g)", "electronic energy, and free energy at 200, 300 and 400 °C with each gas at 1 bar, in eV": {"rev-vdW-DF2": [-9.31, -14.12, -14.98, -15.81], "r²SCAN+rVV10": [-10.13, -14.93, -15.79, -16.63], "optB88-vdW": [-10.22, -15.02, -15.88, -16.72], "RPBE": [-8.78, -13.59, -14.44, -15.28]}, "agreement": "The functionals agree on the sign at 300 °C, where they differ by up to 1.44 eV, or 9% of its mean size."}, "SiHCl3": {"reaction": "1/4 Ni2Si(s) + SiHCl3(g) → 1/2 NiSi(s) + 3/4 SiCl4(g) + 1/2 H2(g)", "electronic energy, and free energy at 200, 300 and 400 °C with each gas at 1 bar, in eV": {"rev-vdW-DF2": [-0.1, -0.16, -0.17, -0.18], "r²SCAN+rVV10": [-0.08, -0.15, -0.16, -0.17], "optB88-vdW": [-0.07, -0.13, -0.14, -0.15], "RPBE": [0.0, -0.07, -0.07, -0.08]}, "agreement": "The functionals agree on the sign at 300 °C, where they differ by up to 0.10 eV, or 74% of its mean size."}, "H2": "none"}, "decomposition_in_the_gas": {"method": "Single points in Gaussian bases in our DFT code, on PBE0-D3(BJ) structures, for the single steps that a search with the learned potential OrbMol-v2 found likeliest. Saddles have transition-state theory's rates, and bonds that break without one a ceiling, from rejoining at every collision. The rates are for 10 Pa of the vapour in 100 Pa of N2, and are forward ones alone, so less is lost where the products rejoin. Surfaces, chains and routes of several steps aren't counted, and can be far faster. Against 5 measured rates of silanes' and aluminium alkyls' eliminations at high pressure, the rates were off by a mean factor of 18.1 in ωB97M-V, 19.8 in PBE0-D3(BJ) and 86.0 in r²SCAN-D4. As free-energy barriers, in ωB97M-V, 8 differences between them of over 0.2 eV (0.68 on average) were 29% off, and 100% had the right sign. So ωB97M-V missed our pass mark (tenfold, with differences under 50% off and 85% right in sign). No transition metal's rate was checked, nor the slowing at low pressure. These rates aren't in the simulation.", "Ni(iPr-dad)2": {"fastest_at_400_°C": "Ni(iPr-dad)2 → Ni(iPr-dad) + iPr-dad", "doubts": ["Some of these results are doubtful; see the notes after them."], "log10 of a ceiling on the calculated channels' forward rate per second at 200, 300 and 400 °C": {"ωB97M-V": [-4.8, -0.2, 3.0], "PBE0-D3(BJ)": [-4.6, -0.4, 2.6], "r²SCAN-D4": [-3.1, 0.8, 3.5], "ωB97M(2)": [-3.0, 1.3, 4.3]}, "notes_on_the_results": {"doubts": ["The fastest channel, Ni(iPr-dad)2 → Ni(iPr-dad) + iPr-dad, needs a change of spin, so its real rate may be lower by many powers of ten."]}}, "SiHCl3": {"fastest_at_400_°C": "SiHCl3 → SiCl2 + HCl", "log10 of the calculated channels' forward rate per second at 200, 300 and 400 °C": {"ωB97M-V": [-18.0, -12.5, -8.6], "PBE0-D3(BJ)": [-16.2, -11.0, -7.4], "r²SCAN-D4": [-15.6, -10.5, -7.0], "ωB97M(2)": [-18.8, -13.1, -9.2], "CCSD(T)": [-18.4, -12.8, -8.9]}}, "H2": {"fastest_at_400_°C": "H2 → 2 H", "log10 of a ceiling on the calculated channels' forward rate per second at 200, 300 and 400 °C": {"ωB97M-V": [-39.8, -31.6, -25.8], "PBE0-D3(BJ)": [-38.0, -30.1, -24.5], "r²SCAN-D4": [-39.4, -31.3, -25.6], "ωB97M(2)": [-39.8, -31.6, -25.8], "CCSD(T)": [-40.2, -31.9, -26.1]}}}}, "simulated_growth": {"about": "Simulated every 25 °C. Growth is the metal's atoms a nm² in the last cycle, and counts from 0.15. It's unlimited, as in chemical vapour deposition, if it's over 30 or if a dose of the precursor by itself still deposits over a quarter as much after 200 to 1,900 s of it, on the shared steps, which lack any traps or routes that this cycle's add. That deposit may then still be changing, by tenfold or more. What one reactant deposits otherwise is named at about that share, and etching is a net loss of the metal. Such rates assume an endless supply of gas. Self-limited growth needn't be saturated, since the cycle may clear the residues that stop a reactant by itself. A window is where growth is self-limited, the metal's share of the deposit is within 9 at.% of the film's, the precursor doesn't go on depositing with its residues, and no foreign solid is named. One is named only if it's favoured at the end of every dose (in unlimited growth, of the precursor's), among the elements and the incomplete set of compounds, nearly all binary, that were calculated. The face also has to hold over one atom a nm² of each of its foreign elements, even if only in whole ligands, so a solid may be favoured within a window too. Of several, the one that gains most for each of its atoms is named, though another may be more stable. Wherever growth passed those tests as self-limited, up to five cycles were also run with the precursor's dose 100 times as long, and likewise with that of any co-reactant with Al or Zn. The precursor's part of a deposit is its metal, and that co-reactant's is all the rest. Unless that part was then under 4.5 atoms a nm², or under 7.5 times the usual growth, whole runs followed with the dose 10 and 100 times as long, and one that swings gives its mean. A rise from one length to the next is steep if each usual dose's length adds over 0.15 atoms a nm², and over a quarter of the usual growth. Growth doesn't count as self-limited where that part passes 45 atoms a nm² (80 for the precursor on a metal, with a co-reactant of Si or B, or with one of Al or Zn where the precursor alone deposits under 0.15) with or after a steep rise, even if it then levels off. Where the hundredfold dose gave under 45, but over 13.5 and over 22.5 times the usual growth, a dose 1,000 times as long was run too, which counts only if its own rise is steep. All those runs start from the clean face, which a longer dose can poison sooner, so a rise can be missed. The amounts are given up to 400 °C, and not for the further runs. All four functionals put every checked deposition from a halide, a carbonyl or RuO4 too far uphill, by about half of its enthalpy's mean size, so a lack of growth, or etching, may be false even where they agree.", "doubt": "Any metal from the precursor by itself grows at this compound face's rates, though it would soon cover the face, so such growth may be false. At 250 to 275 °C in optB88-vdW the deposit rises in step with the precursor's dose, though the precursor alone deposits almost nothing. That run has only the shared steps, and may crowd the precursor's own O, N or Si differently, so either result may be false. The precursor's carbon has no sink in the model's main runs, so any that stays shuts the face, and limits the growth by assumption. A lack of deposition by the precursor alone, or a window's upper end, is therefore no sign that it's stable. In the other limit, if its carbon can also become graphite with no barrier, which may be too easy, the precursor alone first goes on depositing at 225 °C in rev-vdW-DF2. Only bare C atoms and chains become graphite, so any other fragments can jam the face, and delay that by over 100 K. Growth counts as self-limited at 325 to 650 °C in r²SCAN+rVV10, though it's unlimited at a lower temperature. Only thresholds tell the two apart, so it may still rise in step with the dose. Up to 400 °C the film is etched as NiCl2 in only some functionals (300 to 400 °C in RPBE), so that may be their error. At 300 °C that gas's vapour pressure is about 1e-2 Pa in rev-vdW-DF2, 1e-7 Pa in r²SCAN+rVV10, 1e-4 Pa in optB88-vdW and 1e8 Pa in RPBE.", "rev-vdW-DF2": {"outcomes": {"50 to 75 °C": "no growth of Ni2Si", "100 to 150 °C": "no growth of Ni2Si, with solid Si3N4 favoured", "175 °C": "self-limited growth, off the film's composition, with solid Si3N4 favoured", "200 °C": "self-limited growth, with solid Si3N4 favoured", "225 °C": "self-limited growth", "250 °C": "self-limited growth; the precursor by itself deposits more if its residues can form Ni3C (which is unstable to its elements at 300 °C, and so stands for an impure film)", "275 to 650 °C": "self-limited growth"}, "°C": [100, 150, 200, 250, 300, 350, 400], "Ni in a cycle": [0.011, 0.038, 1.0, 1.7, 4.8, 2.9, 1.7], "Si in a cycle": [0.021, 0.035, 0.7, 0.87, 2.4, 1.4, 0.86], "Ni from the precursor alone, with no sink for its carbon": [0, 0.0087, 0.014, 0.0081, 0, 0, 0], "the same if its residues can form solids": [0, 0.0087, 0.015, 0.81, 0, 0, 0], "Ni from the precursor alone, if its residues can form solids, and its carbon graphite, with no barrier": [0, 0.0087, 0.014, 1.5, 6.4, 20, 46], "atoms a nm² in a cycle with longer doses of Ni(iPr-dad)2": {"250 °C": {"times as long": [1, 10, 100], "Ni": [1.7, 6.0, 38], "Si": [0.87, 3.0, 4.7]}, "275 °C": {"times as long": [1, 10, 100], "Ni": [2.9, 17, 40], "Si": [1.5, 8.5, 8.1]}}, "still_changing_in_the_last_cycle": "125 °C", "C left in broken ligands by its first dose": [6.0, 10, 10, 5.5, 4.2, 8.7, 7.0], "at_150_°C_where_the_cycles_give_no_growth": {"left_on_each_nm2": {"SiCl*": 6.6, "CH2C(CH2)NC*": 2.0, "Si*": 0.85, "CH3CH(CH2)NCHCNC(CH2)CH2*": 0.26}, "most_limiting_step": "CH2C(CH2)NC* → CH2CCH2* + CN*, in the dose and purge of H2. Its barrier on the bare face is 1.39 eV. Made ten times faster both ways, it raises the growth a few cycles later from 0.038 to 0.11, the most of 35 tried that pile up no residue. Over the last 20 of 200 more cycles the mean growth is 0.099 with that haste, and 0.038 without."}}, "r²SCAN+rVV10": {"outcomes": {"50 to 100 °C": "no growth of Ni2Si, with solid Si3N4 favoured", "125 °C": "no growth of Ni2Si, with solid Si3N4 favoured; a dose converts or removes nearly all of the main solid within reach, so the amounts may depend on that assumed depth", "150 to 175 °C": "no growth of Ni2Si, with solid Si3N4 favoured", "200 to 250 °C": "self-limited growth, off the film's composition, with solid Si3N4 favoured", "275 °C": "unlimited growth, off the film's composition, with solid C favoured; a dose converts or removes nearly all of the main solid within reach, so the amounts may depend on that assumed depth", "300 °C": "unlimited growth, off the film's composition, with solid C favoured; a dose converts or removes nearly all of the main solid within reach, so the amounts may depend on that assumed depth; the precursor by itself deposits more if its residues can form Ni3C (which is unstable to its elements at 300 °C, and so stands for an impure film)", "325 to 375 °C": "self-limited growth, off the film's composition; a dose converts or removes nearly all of the main solid within reach, so the amounts may depend on that assumed depth", "400 to 475 °C": "self-limited growth; a dose converts or removes nearly all of the main solid within reach, so the amounts may depend on that assumed depth", "500 to 650 °C": "self-limited growth"}, "°C": [100, 150, 200, 250, 300, 350, 400], "Ni in a cycle": [0, 0, 0.23, 2.5, 3.1, 7.0, 6.5], "Si in a cycle": [0, 0.0079, 0.22, 2.2, 2.6, 5.8, 4.8], "Ni from the precursor alone, with no sink for its carbon": [0, 0, 0, 0.13, 2.1, 0, 0], "the same if its residues can form solids": [0, 0, 0, 0.13, 2.6, 0, 0], "Ni from the precursor alone, if its residues can form solids, and its carbon graphite, with no barrier": [0, 0, 0, 0.16, 3.5, 20, 230], "still_changing_in_the_last_cycle": "150 °C", "C left in broken ligands by its first dose": [5.9, 11, 13, 12, 7.6, 11, 15], "at_175_°C_where_the_cycles_give_no_growth": {"left_on_each_nm2": {"SiCl*": 3.9, "CH2C(CH2)NC*": 3.0, "Si*": 2.0, "SiCl2*": 0.98}, "most_limiting_step": "CH2C(CH2)NC* → CH2CCH2* + CN*, in the dose and purge of H2. Its barrier on the bare face is 1.46 eV. Made ten times faster both ways, it raises the growth a few cycles later from 0.02 to 0.1, the most of 41 tried that pile up no residue. Over the last 20 of 200 more cycles the mean growth is 0.12 with that haste, and 0.021 without."}}, "optB88-vdW": {"outcomes": {"50 °C": "no growth of Ni2Si", "75 to 125 °C": "no growth of Ni2Si, with solid Si3N4 favoured", "150 to 175 °C": "self-limited growth, with solid Si3N4 favoured", "200 to 225 °C": "self-limited growth", "250 °C": "growth; the deposit rises steeply with a longer dose of Ni(iPr-dad)2, to several layers", "275 °C": "growth; a dose converts or removes nearly all of the main solid within reach, so the amounts may depend on that assumed depth; the deposit rises steeply with a longer dose of Ni(iPr-dad)2, to several layers", "300 to 375 °C": "unlimited growth, off the film's composition, with solid C favoured", "400 °C": "unlimited growth, with solid C favoured", "425 to 475 °C": "unlimited growth, with solid C favoured; the precursor by itself deposits more if its residues can form Ni3C (which is unstable to its elements at 300 °C, and so stands for an impure film)", "500 to 525 °C": "unlimited growth, with solid C favoured; a dose converts or removes nearly all of the main solid within reach, so the amounts may depend on that assumed depth; the precursor by itself deposits more if its residues can form Ni3C (which is unstable to its elements at 300 °C, and so stands for an impure film)", "550 to 575 °C": "unlimited growth, with solid C favoured; a dose converts or removes nearly all of the main solid within reach, so the amounts may depend on that assumed depth", "600 to 650 °C": "unlimited growth, with solid C favoured; a dose converts or removes nearly all of the main solid within reach, so the amounts may depend on that assumed depth; the precursor by itself deposits more if its residues can form Ni3C (which is unstable to its elements at 300 °C, and so stands for an impure film)"}, "°C": [100, 150, 200, 250, 300, 350, 400], "Ni in a cycle": [0, 0.32, 1.9, 4.0, 42, 160, 200], "Si in a cycle": [0, 0.16, 0.98, 2.0, 7.0, 21, 100], "Ni from the precursor alone, with no sink for its carbon": [0.0063, 0, 0.29, 0, 0, 160, 250], "Ni from the precursor alone, if its residues can form solids, and its carbon graphite, with no barrier": [0.0063, 0, 0.21, 0, 0, 180, 350], "atoms a nm² in a cycle with longer doses of Ni(iPr-dad)2": {"225 °C": {"times as long": [1, 10, 100], "Ni": [2.1, 4.7, 30], "Si": [1.0, 2.4, 1.9]}, "250 °C": {"times as long": [1, 10, 100], "Ni": [4.0, 26, 210], "Si": [2.0, 3.0, 3.0]}, "275 °C": {"times as long": [1, 10, 100], "Ni": [14, 110, 980], "Si": [7.1, 4.7, 4.8]}}, "C left in broken ligands by its first dose": [5.6, 11, 11, 8.3, 3.6, 2.5, 2.7], "at_125_°C_where_the_cycles_give_no_growth": {"left_on_each_nm2": {"SiCl*": 6.8, "CH2C(CH2)NC*": 1.8, "Si*": 0.52, "CN*": 0.51}, "most_limiting_step": "HCN* → HCN(g), in the dose and purge of H2. Its barrier on the bare face is 1.23 eV. Made ten times faster both ways, it raises the growth a few cycles later from 0.04 to 0.081, the most of 29 tried that pile up no residue. Over the last 20 of 200 more cycles the mean growth is 0.071 with that haste, and 0.04 without."}}, "RPBE": {"outcomes": {"50 to 225 °C": "no growth of Ni2Si", "250 °C": "no growth of Ni2Si; a dose converts or removes nearly all of the main solid within reach, so the amounts may depend on that assumed depth", "275 °C": "no growth of Ni2Si", "300 to 650 °C": "etching; a dose converts or removes nearly all of the main solid within reach, so the amounts may depend on that assumed depth"}, "°C": [100, 150, 200, 250, 300, 350, 400], "Ni in a cycle": [0, 0, 0, 0, -1.1, -10, -10], "Si in a cycle": [0, 0, 0, 0, -0.55, -5.0, -5.0], "Ni from the precursor alone, with no sink for its carbon": [0, 0, 0, 0, 0, 0, 0], "Ni from the precursor alone, if its residues can form solids, and its carbon graphite, with no barrier": [0, 0, 0, 0, 0, 0, 0], "C left in broken ligands by its first dose": [0, 0, 0, 0, 0, 0, 0], "at_275_°C_where_the_cycles_give_no_growth": {"left_on_each_nm2": {"Ni*": 3.2}}}, "rev-vdW-DF2, if every adsorbate crowds every other": {"50 to 75 °C": "no growth of Ni2Si", "100 to 175 °C": "no growth of Ni2Si, with solid Si3N4 favoured", "200 °C": "no growth of Ni2Si, with solid C favoured", "225 °C": "self-limited growth", "250 to 300 °C": "unlimited growth, with solid C favoured", "325 °C": "unlimited growth, off the film's composition, with solid C favoured", "350 °C": "self-limited growth, off the film's composition; the precursor by itself deposits more if its residues can form Ni3C (which is unstable to its elements at 300 °C, and so stands for an impure film)", "375 to 500 °C": "unlimited growth, with solid C favoured", "525 to 550 °C": "self-limited growth; the precursor by itself deposits more if its residues can form Ni3C (which is unstable to its elements at 300 °C, and so stands for an impure film)", "575 to 650 °C": "self-limited growth"}, "rev-vdW-DF2, if a metal atom can join or leave the film with one halogen, as at a kink": {"50 to 75 °C": "no growth of Ni2Si", "100 to 150 °C": "no growth of Ni2Si, with solid Si3N4 favoured", "175 °C": "self-limited growth, off the film's composition, with solid Si3N4 favoured", "200 °C": "self-limited growth, with solid Si3N4 favoured", "225 °C": "self-limited growth", "250 °C": "self-limited growth; the precursor by itself deposits more if its residues can form Ni3C (which is unstable to its elements at 300 °C, and so stands for an impure film)", "275 to 650 °C": "self-limited growth"}}, "one_simulated_cycle": {"about": "Cycle 3 of rev-vdW-DF2's simulation at 325 °C, on each nm². Only the largest amounts are given.", "doses": [{"dose": "Ni(iPr-dad)2", "gases_given_off_less_taken_up": {"H2(g)": 19, "HCN(g)": 13, "CH3CHCH2(g)": 5.2, "CH2CCH2(g)": 5.1, "Ni(iPr-dad)2(g)": -4.2, "iPr-dad(g)": 2.0, "C2H2(g)": 0.1}, "left_after_its_purge": {"C2*": 3.5, "Si*": 2.1}, "change_in_solids": {"Ni2Si(s)": 2.0}}, {"dose": "SiHCl3", "gases_given_off_less_taken_up": {"SiHCl3(g)": -1800, "SiCl2(g)": 980, "SiCl4(g)": 860, "H2(g)": 860, "HCl(g)": 120, "C2H2(g)": 1.3, "SiH2Cl2(g)": 0.24}, "left_after_its_purge": {"SiCl*": 2.5, "C2*": 1.9, "Cl*": 1.7, "Si*": 1.4, "SiCl2*": 0.3, "SiCl3*": 0.079}, "change_in_solids": {"Ni3Si2(s)": 0.035, "Ni2Si(s)": -0.025}}, {"dose": "H2", "gases_given_off_less_taken_up": {"H2(g)": -6.4, "HCl(g)": 5.0, "C2H4(g)": 1.9}, "left_after_its_purge": {"Si*": 4.2}, "change_in_solids": {}}]}, "simulated_window_up_to_400_°C": {"rev-vdW-DF2": "225 and 275 to 400 °C", "r²SCAN+rVV10": "400 °C", "optB88-vdW": "200 to 225 °C", "RPBE": "none", "agreement": "The functionals disagree on whether there is one.", "rev-vdW-DF2, if every adsorbate crowds every other": "225 °C", "rev-vdW-DF2, if the steps whose tops weren't found have no barrier": "225 and 275 to 400 °C", "rev-vdW-DF2, if a metal atom can join or leave the film with one halogen, as at a kink": "225 and 275 to 400 °C", "what the precursor's own deposition leaves of each window if its carbon can also become graphite with no barrier": {"rev-vdW-DF2": "none", "r²SCAN+rVV10": "none", "optB88-vdW": "200 to 225 °C"}, "caveat": "Within rev-vdW-DF2's window, a long dose of the precursor by itself favours solid C. It might go on decomposing on that solid, which the model can't show, so a real window may end far lower.", "solids_within_a_cycle": "At 325 °C rev-vdW-DF2 favours solid C after Ni(iPr-dad)2, by 1.23 eV an atom; and C after SiHCl3, by 0.87 eV an atom. The model keeps such atoms on top, for another dose to remove, so a real film may be less pure, or that solid.", "self-limited growth, without the window's other conditions": {"rev-vdW-DF2": "175 to 400 °C", "r²SCAN+rVV10": "200 to 250 and 325 to 400 °C", "optB88-vdW": "150 to 225 °C", "RPBE": "none"}}}